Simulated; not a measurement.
{"formula": "Rb4IrF10", "space_group": "I4/m", "property": "Bader charges", "method": {"name": "r²SCAN, with Bader's analysis of the density", "program": "our DFT code", "known_error": "In our tests on over 100 crystals, our DFT code's and VASP's mean charges of an element differed by 0.01 e in the median, and by about 0.3 e at most, in perchlorates, where our DFT code's match a calculation with all the electrons."}, "notes": ["Sites are numbered by element in the order of the structure's list, and are given only where an element's atoms differ by 0.05 e or more.", "A Bader charge is not an oxidation state: in a salt it's usually smaller, and in an alloy it also counts how the atoms share the space.", "Our own script averages the atoms' charges, and gives any maximum of the density on a bond between two like atoms of a non-metal or metalloid to those atoms.", "Electrons between the atoms, as in an electride, count as an atom's unless the density has a maximum there.", "The values leave out spin–orbit coupling.", "The remaining notes are on the crystal's structure and ground state.", "Without a U, r²SCAN can turn an insulating oxide or halide with moments into a metal.", "r²SCAN can give a metal moments that are too large, or that the real one lacks, and can choose the wrong order."], "caution": "The crystal's structure or ground state is in some doubt; see the notes after the results.", "structure": {"cell": {"a": 9.695, "c": 6.051}, "sites": [["Rb", "8h", 0.2035, 0.3931, 0], ["Ir", "2a", 0, 0, 0], ["F", "4d", 0, 0.5, 0.25], ["F", "16i", 0.0746, 0.1495, 0.1905]], "relaxed_in": "r²SCAN", "starting_structure": "a calculated one from the Alexandria database"}, "values": {"mean_charges_e": {"Rb": 0.92, "Ir": 2.57, "F": -0.62}, "charges_of_unlike_sites_e": {"F1": -0.69, "F2": -0.61}, "mean_basin_volumes_Å3": {"Rb": 25.8, "Ir": 10.3, "F": 15.2}}, "ground_state": {"method": "r²SCAN", "program": "our DFT code", "energy_above_hull_meV_per_atom": 57, "magnetic_order": "ferromagnetic"}, "notes_on_the_results": {"notes": ["The basins leave out 7% of the cell, where the density is under 0.001 electrons per bohr³.", "The remaining notes are on the crystal's structure and ground state.", "The Ir ions lie on a symmetry axis and, by a rough count from the net moment, may have their d level partly filled. Uniform strains that split it led to no clearly lower state, but no run started from a Jahn–Teller distortion that alternates from ion to ion. So r²SCAN could have missed a gap that needs such a distortion, or an order of the orbitals or charges.", "The ground state's Fermi level lies about 0.1 eV below a gap of about 2.7 eV, with 1 hole between them for every 15 atoms."]}, "run_times": {"this_property": ["Our DFT code, r²SCAN single point with Bader charges (15 atoms, 320 k-points, spin-polarised): 51 s on 16 vCPUs (Intel Xeon)."]}}